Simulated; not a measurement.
{"formula": "Ca3Co2O6", "space_group": "C2/c", "property": "relaxed structure and formation energy", "method": {"name": "r²SCAN+U (U = 2.3 eV on Co)", "program": "dft", "known_error": "On oxides and halides with a U in our tests, it missed measured formation enthalpies by 0.03 eV per atom and volumes by 1% on average. Its competing phases and elements may have used any of our builds. Put on one zero, their energies agreed within 0.13 meV per atom in nine of ten, but about one magnetic run in fifty ended in another state."}, "notes": ["A learned potential took the relaxation's first steps, and DFT finished it. No distortion of lower symmetry was looked for, except any that an order of spins or orbitals brings, so the crystal may be unstable against one.", "The hull is built from a list of measured and predicted phases of these elements, in the same method. Most of those were relaxed by a learned potential and then loosely by DFT, which in a few left the potential's cell as it was.", "The energies of the metals with a U, and of O₂, F₂ and Cl₂, each have a shift that is fitted to measured formation enthalpies.", "A label such as Ca1 counts that element's sites, in the structure's order.", "The formation energy is relative to fcc Ca, Co's fitted energy and O₂'s fitted energy.", "Its gap is called direct or indirect in the zone of the magnetic cell, which is twice as large as the crystal's primitive cell and folds its bands.", "In our tests on oxides, the gap in r²SCAN with a U missed measured ones by 0.5 eV on average, and was about as often too wide as too narrow.", "r²SCAN+U can choose the wrong magnetic order, or give one to a crystal that really has none.", "With a U, an order of the d orbitals can distort a crystal far more than it really does."], "caution": "Some of these results are doubtful; see the notes after them.", "values": {"formation_energy_eV_per_atom": -2.363, "energy_above_hull_meV_per_atom": 30, "band_gap_eV": 1.5, "gap_is_direct": true, "least_direct_gap_eV": 1.5, "density_g_per_cm3": 4.52, "volume_Å3_per_atom": 11.16, "magnetic_order": "antiferromagnetic", "kind_of_order_is_decided_in_this_method": false, "net_moment_μB_per_formula_unit": 0.0, "dimensions_of_bonding": 3, "is_polar": false, "nearest_neighbours_Å": {"Co–O": 1.9, "Ca–O": 2.31}, "neighbours": {"Ca1 and Ca2": "8 O at 2.31 to 2.59 Å", "Co1": "6 O (2 at 1.90 and 4 at 1.91 Å) [CoO₆ octahedron, angles 85 to 95°]", "Co2": "6 O (2 at 2.02, 2 at 2.03 and 2 at 2.13 Å) [distorted CoO₆ trigonal prism]", "O1, O2 and O3": "2 Co at 1.90 to 2.13 Å and 4 Ca at 2.31 to 2.59 Å"}, "shortest_distances_of_other_pairs_Å": {"Co–Co": 2.6, "Ca–Co": 2.98, "Ca–Ca": 3.33}, "lowest_mixture_of_other_formulas": [{"formula": "CaCo2O4", "space_group": "Pmmn", "share_of_atoms": 0.636, "formation_energy_eV_per_atom": -1.879, "structure_is_from": "the Materials Project"}, {"formula": "CaO", "space_group": "Fm-3m", "share_of_atoms": 0.364, "formation_energy_eV_per_atom": -3.293, "structure_is_from": "the Materials Project"}], "energy_above_that_mixture_meV_per_atom": 30}, "measured": ["The measured magnetic order is antiferromagnetic, with k = (0.5, −0.5, 1), at 10 K, by neutron diffraction, on a powder (Agrestini et al., arXiv:1104.3880, 2011).", "The measured Néel temperature is 25 K, by neutron diffraction, on a single crystal (Agrestini et al., arXiv:0807.4489, 2008).", "The measured Weiss temperature is 30 K, from the high-temperature magnetic susceptibility (quoted by Burnus et al., arXiv:0803.0293, 2008).", "A real order can be non-collinear, or repeat over a longer distance than any of the few arrangements that are calculated.", "Measured on Ca3Co2O6 (R-3c): band gap 1.55 eV (film, 100 nm, optical absorption).", "Measured on Ca3Co2O6 (R-3c): band gap 1.35 eV (film, UV-visible absorption).", "Measured on Ca3Co2O6 (Ca3Co2O6-type chain structure, R-3c): saturation moment per atom 0.4364 μB (magnetization)."], "structure": {"cell": {"a": 8.659, "b": 9.025, "c": 6.297, "beta": 93.5}, "sites": [["Ca", "4e", 0, 0.1214, 0.25], ["Ca", "8f", 0.1809, 0.4363, 0.3822], ["Co", "4c", 0.25, 0.25, 0], ["Co", "4e", 0, 0.7567, 0.25], ["O", "8f", 0.0617, 0.3507, 0.0436], ["O", "8f", 0.1235, 0.085, 0.9117], ["O", "8f", 0.219, 0.3132, 0.7107]], "relaxed_in": "r²SCAN+U (U = 2.3 eV on Co)", "before_relaxation": {"source": "a calculated one from the Materials Project", "space_group": "R-3c", "cell": {"a": 9.043, "c": 10.409}, "sites": [["Ca", "18e", 0.3688, 0, 0.25], ["Co", "6a", 0, 0, 0.25], ["Co", "6b", 0, 0, 0], ["O", "36f", 0.0215, 0.1742, 0.3852]]}}, "notes_on_the_results": {"notes": ["The crystal's relaxation began in space group R-3c with 22 atoms in the primitive cell, and didn't keep that symmetry.", "Through its 8 O, each Ca shares faces with 4 Ca and 2 Co, edges with 4 Ca and 3 Co, and corners with 4 Ca and 4 Co. Through its 6 O, Co1 shares faces with 6 Ca and 2 Co, and corners with 6 Ca. Through its 6 O, Co2 shares faces with 2 Co, edges with 9 Ca, and corners with 6 Ca.", "Another structure of this formula, one from the Materials Project in space group Cc, lies 1 meV per atom above the crystal, which counts as a tie, and has nearly the same volume.", "Occupations of the d shells' natural orbitals, out of 1 for each spin, with U = 2.3 eV on Co: Co2, majority 1.00 × 5 and minority 0.99, 0.39, 0.35, 0.13, 0.12; Co1, majority 0.99 × 3, 0.35, 0.34 and minority 0.99, 0.98, 0.96, 0.37, 0.36.", "The electrons with a U may settle in several states, and this is the lowest that a search found in this cell. The orbitals with a U have less symmetry than the starting structure, and the atoms were free to follow."]}, "run_times": {"relaxation_and_ground_state": ["r²SCAN+U single point, 3 runs (22 atoms, 54 k-points, spin-polarised): 2.5 to 5.5 min each on 4 vCPUs (AMD EPYC), summing to 11 min.", "r²SCAN+U single point (22 atoms, 36 k-points, spin-polarised): 3.4 min on 16 vCPUs (AMD EPYC).", "r²SCAN+U search for the lowest filling of the orbitals, 4 runs (spin-polarised, light settings): from 5.4 min (22 atoms, 12 k-points) to 15 min (22 atoms, 3×3×3 k-mesh) on 4 vCPUs (AMD EPYC), summing to 39 min.", "r²SCAN+U single point, 15 runs (22 atoms): from 11 s (36 k-points, light settings) to 7.1 min (54 k-points, spin-polarised) on 4 vCPUs (AMD EPYC), summing to 20 min.", "r²SCAN+U single point, 17 runs (spin-polarised): from 13 s (22 atoms, 96 k-points, light settings) to 3.0 min (44 atoms, 72 k-points) on 16 vCPUs (AMD EPYC), summing to 14 min.", "r²SCAN+U relaxation, 4 runs (22 atoms, spin-polarised): from 19 s (36 k-points, 8 steps) to 88 s (36 k-points, 13 steps) on 16 vCPUs (AMD EPYC), summing to 3.1 min.", "r²SCAN+U single point with band energies, 2 runs (44 atoms, 72 k-points, spin-polarised): 62 s (bands at 31 k-points) and 74 s (bands at 57 k-points) on 16 vCPUs (AMD EPYC).", "Together these used 11 vCPU-hours."]}}